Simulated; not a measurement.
{"property": "core-level binding energies and their shifts (XPS)", "surface": "α-cristobalite SiO₂(101) with 4.9 single silanols per nm²", "species": "What this step leaves on the surface.", "step": "Oxidant's insertion, on α-cristobalite SiO₂(101) with 4.9 single silanols per nm²: first AlH₃(NMe₃) binds at O–H and loses H as H₂; and in this step O₃ enters the grafted atom's bond to H", "equation": "O–AlH₂(NMe₃)* + O₃ → O–AlH(NMe₃)(OOOH)*", "notation": "A star marks what is bound to the surface. The atoms before a grafted atom count the surface's hydrogens that its ligands have taken, and it may be bonded to more. NMe₃ is trimethylamine.", "molecules": ["AlH₃(NMe₃), trihydrido(trimethylamine)aluminium", "O₃, ozone"], "structure_from": "r²SCAN+rVV10 in our DFT code relaxed it, after a search with a learned potential. In that functional the step's energy is -4.37 eV, where a negative one is downhill. That doesn't show that the step occurs, and the product may have lower forms.", "series": ["Core levels after a step on α-cristobalite SiO₂(101) with 4.9 single silanols per nm²: first a precursor of Al binds at O–H and loses H as H₂; and in this step O₃ enters the grafted atom's bond to H, changing the rest of the precursor"], "slab": "The slab was cut from the bulk crystal, with two sheets of tetrahedra. Its lowest layers are held at the bulk's places, and their cut bonds are capped with H. Its top was annealed with the learned potential PET-MAD-S 1.6, and r²SCAN+rVV10 then chose among several forms. Here its cell has 67 O, 32 Si, 26 H, Al, 3 C and N in all, on 1.63 nm², which makes 0.61 of the added species per nm².", "definition": "A binding energy is the energy that takes one electron out of that atom's core shell, with the other electrons relaxed and the nuclei held, as in the main line of an X-ray photoelectron spectrum (XPS). It counts from the clean face's vacuum level, with the substrate's own lines held where they are on the clean face, as spectra are aligned in practice. A measured spectrum counts from the sample's Fermi level, and so lies several eV lower, so it's the distances between the lines here, the substrate's included, that compare with one. A shift is this line less the other, so that a positive one is a higher binding energy. Its initial-state part is the change in the depth of the shell's Kohn–Sham level without a hole, and its final-state part is the rest, which is negative where the hole is better screened. Satellites, multiplets and vibrations are left out.", "method": "Plane-wave PAW DFT in VASP 6.6.1, in r²SCAN, HSE06 and PBEsol, all on that one structure, with a cutoff of 450 eV, real-space projectors, Gaussian smearing of 0.05 eV, the Γ point, and the Coulomb kernel cut off across the vacuum. The PAW files are O, Si_GW, H, Al_GW, C and N_GW. Each energy is the difference of two self-consistent total energies, with and without the hole (ΔSCF). The hole is spherical and has no spin, and the rest of the core is frozen. The runs have no spin. The electron leaves the slab. Our own classical correction turns the thin slab, with a hole in every cell, into a thick solid with one hole. It treats the hole as a charge in a layered dielectric (after Komsa and Pasquarello, Phys. Rev. Lett. 110, 095505, 2013), whose permittivity is the slab's own answer to a field in r²SCAN. With a hole the bands' fillings are held, with few or no empty bands, so VASP's warnings of too few bands and of their order are expected. The energy is minimised until a step gains under 3 meV, or for at most 16 steps (twice, if those still gain over 30), in PBEsol from the ground state's orbitals, and then in each other functional from the last one's. That aims at the state which grows out of the ground state, though where the hole pulls an empty level down, electrons can drift into it. Charges are Bader's, from critic2, and count the hole's own. They're only a rough guide to a shift, since a hole makes its atom's basin swell, and the border between two atoms of one element moves easily. So a species' gain of Bader electrons overstates what the hole draws from the slab, most of all where its atom is bonded to the surface. A bond here is a distance within about 0.4 Å of the sum of two covalent radii. For H that is 0.3 Å, so a line's fragment may be named without an H that bridges to the surface.", "scale": "The calculation gives only differences, so each functional is made to match one measured line of each element, which no shift depends on: Al 2p3/2 at 72.7 eV from the Fermi level in aluminium (as given by Preobrajenski et al., 2021), with HSE06 made to match r²SCAN on AlCl3 gas instead; O 1s at 539.9 eV in H2O gas (as given by Ozaki et al., 2016); N 1s at 405.52 eV in NH3 gas (as given by Jana and Herbert, 2023); C 1s at 290.84 eV in CH4 gas (as given by Wang and Chong, 2025); Si 2p3/2 at 107.1 eV in SiH4 gas (our estimate from the 107.3 eV that Ozaki et al., 2016 give for Si 2p, which we take for the doublet's centre). ", "known_errors": "Our lab check was on OH, water and small molecules on oxides, half of them on TiO₂. r²SCAN missed 14 measured shifts between two lines of one element in one sample by 0.30 eV on average, or 11% of their mean size (HSE06 by 0.31 eV and PBEsol by 0.29 eV), and by 1.1 at most, and had the right sign in 14 of the 14 of 0.2 eV or more. It missed 4 distances between lines of unlike elements by 0.34 eV on average, or 0.16% (HSE06 by 0.26 eV and PBEsol by 0.53 eV), and by 0.5 at most. That met our own marks. It had no case like this one, with such a species on this sort of substrate, so these values' errors may be larger. The scale of Al is set in a metallic crystal, and carries over to other materials less well. On such scales r²SCAN's binding energies of gases were off from measurements by -0.1 to +0.1 eV for Sn, -1.2 to -0.3 eV for Ti, -1.1 to -0.3 eV for Cr, +0.3 to +0.4 eV for Fe and +0.2 to +0.9 eV for Co (at most 0.3%), and no other element was tested. A distance between such a line and another element's has that error too, and shifts between like compounds should be surer. On the molecules by which we chose the PAW files, r²SCAN's shifts differed on average from those of all-electron PySCF, whose whole core relaxes, by 0.15 eV for Al (6%; 6 molecules; 0.09 eV in the final-state part alone), 0.03 eV for O (2%; 8 molecules; 0.05 eV in the final-state part alone), 0.04 eV for N (1%; 8 molecules; 0.02 eV in the final-state part alone), 0.05 eV for C (1%; 10 molecules; 0.03 eV in the final-state part alone) and 0.18 eV for Si (7%; 6 molecules; 0.11 eV in the final-state part alone). In tests on a few insulators and semiconductors, a line moved by 0.03 eV on average and 0.16 at most with the holes twice as far apart, at the same coverage (21 holes, in PBEsol); by 0.03 eV on average and 0.10 at most with a thicker slab (9 holes, in PBEsol); by 0.01 eV on average and 0.08 at most with a finer k-mesh (15 holes, in PBEsol); by 0.03 eV on average and 0.13 at most with a cutoff of 600 eV and exact projectors (9 holes, in r²SCAN). Between our thin slabs of one compound, the distance of the substrate's own lines from each other varies by up to about 0.4 eV (0.7 in SrTiO₃). No shift of a surface species from a free molecule was checked against measurements, and such a one also has the error of the face's vacuum level. The lines are for this coverage, and include the field of the species in the other cells. In three PBEsol tests outside metals, a quarter of the coverage moved a line by 0.14 to 0.37 eV, or 14 to 27% of the species' change to the vacuum level. A line also depends on its structure: bonds 0.02 Å shorter moved one molecule's Hf 4f by 0.22 eV.", "substrate": {"about": "Its own lines are of a hole on one atom near the clean slab's middle, which is only 4 Å under its outermost atoms, moved by their initial-state shifts to the mean of that element's atoms there.", "binding_energy_eV": {"Si 2p3/2": {"r²SCAN": 108.64, "HSE06": 108.69, "PBEsol": 108.4}, "O 1s": {"r²SCAN": 537.97, "HSE06": 537.95, "PBEsol": 537.94}}, "electronic_permittivity_in_the_slab's_middle_in_r²SCAN": 2.2, "change_of_the_vacuum_level_from_the_clean_face's_in_r²SCAN_eV": -0.92}, "lines": [{"line": "Al 2p3/2", "atom": "Al1", "which_is": "Al in C3H11AlNO3, bonded to H, O and N, and to O of the surface", "atoms_like_it_with_itself": 1, "bond_lengths_ang": {"H": [1.58], "O": [1.8], "N": [2.0], "surface O": [1.7]}, "height_over_the_clean_face's_outermost_heavy_atom_ang": 1.3, "binding_energy_eV": {"r²SCAN": 79.99, "HSE06": 79.98, "PBEsol": 79.83}, "shifts": [{"from": "free AlH3(NMe3)'s Al bonded to 3 H and N", "eV": {"r²SCAN": 1.51, "HSE06": 1.56, "PBEsol": 1.4}, "initial-state_part_in_r²SCAN_eV": 2.02, "final-state_part_in_r²SCAN_eV": -0.51}], "in_r²SCAN": {"bader_charge_without_and_with_the_hole_e": [2.38, 2.67], "species'_gain_of_bader_electrons_with_the_hole": 0.17, "correction_for_the_hole's_images_already_included_eV": 2.21}}, {"line": "O 1s", "atom": "O2", "which_is": "O in C3H11AlNO3, bonded to O and Al", "atoms_like_it_with_itself": 1, "bond_lengths_ang": {"O": [1.43], "Al": [1.8]}, "hydrogen_bonds": ["accepted from O, 1.72 Å from the H"], "height_over_the_clean_face's_outermost_heavy_atom_ang": 1.5, "doubt": "Its energy was slow to settle, probably as electrons drifted into a level that the hole pulls down. So every functional's value may include some or all of that transfer, and a measured line may be split, or lie higher. ", "binding_energy_eV": {"r²SCAN": 538.93, "HSE06": 539.01, "PBEsol": 538.96}, "shifts": [{"from": "the substrate's own line", "eV": {"r²SCAN": 0.96, "HSE06": 1.06, "PBEsol": 1.02}, "initial-state_part_in_r²SCAN_eV": 1.32, "final-state_part_in_r²SCAN_eV": -0.36}, {"from": "free O3's O bonded to O", "eV": {"r²SCAN": -2.82, "HSE06": -2.74, "PBEsol": -2.81}, "initial-state_part_in_r²SCAN_eV": -1.26, "final-state_part_in_r²SCAN_eV": -1.56}], "in_r²SCAN": {"bader_charge_without_and_with_the_hole_e": [-0.77, -0.41], "species'_gain_of_bader_electrons_with_the_hole": 0.12, "correction_for_the_hole's_images_already_included_eV": 2.24}}, {"line": "N 1s", "atom": "N3", "which_is": "N in C3H11AlNO3, bonded to 3 C and Al", "atoms_like_it_with_itself": 1, "bond_lengths_ang": {"C": [1.48, 1.48, 1.48], "Al": [2.0]}, "height_over_the_clean_face's_outermost_heavy_atom_ang": 2.2, "binding_energy_eV": {"r²SCAN": 406.93, "HSE06": 407.01, "PBEsol": 407.03}, "shifts": [{"from": "free AlH3(NMe3)'s N bonded to 3 C and Al", "eV": {"r²SCAN": 0.37, "HSE06": 0.4, "PBEsol": 0.33}, "initial-state_part_in_r²SCAN_eV": 0.97, "final-state_part_in_r²SCAN_eV": -0.6}], "in_r²SCAN": {"bader_charge_without_and_with_the_hole_e": [-1.27, -1.21], "species'_gain_of_bader_electrons_with_the_hole": 0.06, "correction_for_the_hole's_images_already_included_eV": 2.3}}, {"line": "C 1s", "atom": "C4", "which_is": "C in C3H11AlNO3, bonded to 3 H and N", "atoms_like_it_with_itself": 3, "bond_lengths_ang": {"H": [1.09, 1.09, 1.09], "N": [1.48]}, "height_over_the_clean_face's_outermost_heavy_atom_ang": 1.9, "binding_energy_eV": {"r²SCAN": 292.26, "HSE06": 292.3, "PBEsol": 292.2}, "shifts": [{"from": "free AlH3(NMe3)'s C bonded to 3 H and N", "eV": {"r²SCAN": 0.12, "HSE06": 0.15, "PBEsol": 0.09}, "initial-state_part_in_r²SCAN_eV": 0.74, "final-state_part_in_r²SCAN_eV": -0.62}], "in_r²SCAN": {"bader_charge_without_and_with_the_hole_e": [0.23, -0.8], "species'_gain_of_bader_electrons_with_the_hole": 0.05, "range_of_the_like_atoms'_initial-state_shifts_from_this_one_eV": [-0.07, 0.23], "correction_for_the_hole's_images_already_included_eV": 2.28}}, {"line": "O 1s", "atom": "O5", "which_is": "O in C3H11AlNO3, bonded to H and O", "atoms_like_it_with_itself": 1, "bond_lengths_ang": {"H": [0.97], "O": [1.44]}, "hydrogen_bonds": ["accepted from O, 1.92 Å from the H"], "height_over_the_clean_face's_outermost_heavy_atom_ang": 2.2, "doubt": "Its energy was slow to settle, probably as electrons drifted into a level that the hole pulls down. So every functional's value may include some or all of that transfer, and a measured line may be split, or lie higher. ", "binding_energy_eV": {"r²SCAN": 540.48, "HSE06": 540.61, "PBEsol": 540.43}, "shifts": [{"from": "the substrate's own line", "eV": {"r²SCAN": 2.51, "HSE06": 2.66, "PBEsol": 2.49}, "initial-state_part_in_r²SCAN_eV": 2.53, "final-state_part_in_r²SCAN_eV": -0.02}, {"from": "free O3's O bonded to O", "eV": {"r²SCAN": -1.27, "HSE06": -1.14, "PBEsol": -1.34}, "initial-state_part_in_r²SCAN_eV": -0.05, "final-state_part_in_r²SCAN_eV": -1.22}], "in_r²SCAN": {"bader_charge_without_and_with_the_hole_e": [-0.63, -0.42], "species'_gain_of_bader_electrons_with_the_hole": 0.1, "correction_for_the_hole's_images_already_included_eV": 2.26}}, {"line": "O 1s", "atom": "O6", "which_is": "O in C3H11AlNO3, bonded to 2 O", "atoms_like_it_with_itself": 1, "bond_lengths_ang": {"O": [1.43, 1.44]}, "height_over_the_clean_face's_outermost_heavy_atom_ang": 2.6, "doubt": "Its energy was slow to settle, probably as electrons drifted into a level that the hole pulls down. So every functional's value may include some or all of that transfer, and a measured line may be split, or lie higher. ", "binding_energy_eV": {"r²SCAN": 541.65, "HSE06": 541.82, "PBEsol": 541.68}, "shifts": [{"from": "the substrate's own line", "eV": {"r²SCAN": 3.67, "HSE06": 3.87, "PBEsol": 3.74}, "initial-state_part_in_r²SCAN_eV": 3.77, "final-state_part_in_r²SCAN_eV": -0.1}, {"from": "free O3's O bonded to 2 O", "eV": {"r²SCAN": -5.65, "HSE06": -5.7, "PBEsol": -5.57}, "initial-state_part_in_r²SCAN_eV": -3.83, "final-state_part_in_r²SCAN_eV": -1.82}], "in_r²SCAN": {"bader_charge_without_and_with_the_hole_e": [-0.06, 0.04], "species'_gain_of_bader_electrons_with_the_hole": 0.18, "correction_for_the_hole's_images_already_included_eV": 2.24}}, {"line": "O 1s", "atom": "O7", "which_is": "surface O bonded to Si, and to Al of the species", "atoms_like_it_with_itself": 1, "bond_lengths_ang": {"Si": [1.59], "species Al": [1.7]}, "height_over_the_clean_face's_outermost_heavy_atom_ang": -0.4, "binding_energy_eV": {"r²SCAN": 537.13, "HSE06": 537.07, "PBEsol": 537.14}, "shifts": [{"from": "the substrate's own line", "eV": {"r²SCAN": -0.84, "HSE06": -0.88, "PBEsol": -0.81}, "initial-state_part_in_r²SCAN_eV": -0.68, "final-state_part_in_r²SCAN_eV": -0.16}], "in_r²SCAN": {"bader_charge_without_and_with_the_hole_e": [-1.62, -0.89], "correction_for_the_hole's_images_already_included_eV": 2.08}}], "agreement_of_the_functionals": {"shifts_whose_sign_they_agree_on": 9, "shifts_whose_sign_they_disagree_on": 0, "other_shifts_within_0.1_eV_of_zero_in_one_or_more": 1, "their_mean_span": "0.12 eV, or 6% of the shifts' mean size"}, "clean_face's_top_atoms'_binding_energies_in_r²SCAN_eV": ["O bonded to H and Si, 0.3 Å deep: 538.52", "O bonded to 2 Si, 1.3 Å deep: 538.13", "O bonded to 2 Si, 1.9 Å deep: 538.04", "O bonded to 2 Si, 2.9 Å deep: 537.98"], "structure": {"about": "In Å, with z along the outward normal. The atoms with lines are numbered, and the rest of the species and the slab's nearest atoms follow.", "cell_ang": [[12.857, 0.0, 0.0], [-2.052, 12.692, 0.0], [0.0, 0.0, 23.0]], "atoms": ["Al1 0.00 0.00 0.00", "O2 0.42 1.74 0.20", "N3 -1.75 -0.16 0.95", "C4 -2.32 -1.50 0.65", "O5 2.58 2.03 0.97", "O6 1.20 1.96 1.38", "O7 -0.55 -0.09 -1.61", "H 0.94 -1.06 0.70", "H 2.64 2.95 0.66", "C -2.69 0.89 0.49", "C -1.53 -0.03 2.41", "H -2.28 1.87 0.72", "H -2.83 0.79 -0.59", "H -3.66 0.77 0.98", "H -2.48 -0.13 2.94", "H -0.84 -0.80 2.74", "H -1.10 0.95 2.62", "H -3.26 -1.64 1.19", "H -2.52 -1.57 -0.42", "H -1.61 -2.27 0.93", "Si -0.61 -0.68 -3.08", "H -0.35 3.01 -0.66", "H 2.96 0.77 -0.42", "H -3.08 3.27 -1.33", "O -0.02 0.41 -4.14", "O 0.25 -2.04 -3.17", "O -2.13 -1.08 -3.50", "O -3.44 1.15 -3.18", "O -0.95 3.60 -1.16", "O -4.01 3.18 -1.58", "O 3.04 0.23 -1.22", "O -4.59 -1.16 -2.56", "H 3.02 -2.33 -1.34", "Si -3.59 -0.41 -3.59", "Si -4.27 2.53 -3.05", "Si 0.73 1.84 -4.10", "O 1.93 1.87 -3.01"]}, "run_times": ["the ground state of a slab in VASP, in PBEsol and then r²SCAN and then HSE06, with its answer to a field (130 atoms): 1,248 s on 16 vCPUs (AMD EPYC).", "a core hole of a slab in VASP, in PBEsol and then r²SCAN and then HSE06, 7 runs (130 atoms): 770 to 1,135 s each on 16 vCPUs (AMD EPYC, Intel Xeon)."]}